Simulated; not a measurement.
{"formula": "ScCuSi", "space_group": "P-62m", "property": "vacancy", "of": {"defect": "Si vacancy", "site": ["Si", "1a", 0, 0, 0], "charge": 0}, "method": {"name": "r²SCAN supercell, relaxed in a fixed cell", "program": "dft", "known_error": "In 25 pure metals the vacancy's energy was 0.3 eV from the measured one on average and up to 1.1 eV off; no alloy or metallic compound was checked, and of magnetic compounds only two oxides, whose O vacancies were 0.3 and 0.9 eV too high."}, "notes": ["It is in a supercell of 54 atoms that repeats every 10.1 Å.", "In the compound the chemical potential of Si is at most its element's, and wherever it is lower, the vacancy costs less by as much.", "An element's sites are numbered in the order in which the structure lists them."], "values": {"formation_energy_with_its_atom_put_in_its_element_eV": 2.53, "the_same_with_no_atom_moved_eV": 2.85, "element_as": "Si (space group Fd-3m)", "change_of_net_moment_muB": 0.0}, "structure": {"cell": {"a": 6.382, "c": 3.935}, "sites": [["Sc", "3f", 0.431, 0, 0], ["Cu", "3g", 0.758, 0, 0.5], ["Si", "1a", 0, 0, 0], ["Si", "2d", "1/3", "2/3", 0.5]], "relaxed_in": "r²SCAN", "starting_structure": "a calculated one from the Materials Project"}, "ground_state": {"method": "r²SCAN", "program": "dft", "energy_above_hull_meV_per_atom": 0, "magnetic_order": "none"}, "notes_on_the_results": {"notes": ["Of the sites that DFT relaxed, the cheapest is Si1.", "Relaxing moves the nearest atoms: 6 Cu by 0.06 Å outwards; 3 Sc by 0.29 Å inwards.", "A learned potential (PET-OMat) gave DFT its first guesses, and found no other low minimum by pushing the atoms around this vacancy. Also relaxed: Si2, 0.50 eV higher (its largest move is Cu's 0.16 Å). That comparison is only on the relaxation's coarser k-points."]}, "run_times": {"this_property": ["The learned potential PET-OMat, relaxations of a supercell with a vacancy (53 atoms, 2 defect positions): 24 s on 16 vCPUs (Intel Xeon).", "r²SCAN relaxation in a fixed cell, 3 runs (3×3×3 k-mesh): from 29 s (53 atoms, 5 steps) to 42 s (54 atoms, 4 steps) on 16 vCPUs (AMD EPYC), summing to 1.9 min.", "r²SCAN single point, 7 runs (53 atoms): from 21 s (3×3×3 k-mesh) to 82 s (243 k-points) on 16 vCPUs (AMD EPYC), summing to 5.4 min.", "r²SCAN single point, 2 runs (9 atoms): 9 s (162 k-points) and 24 s (1,458 k-points) on 4 vCPUs (AMD EPYC).", "Together these used 2.1 vCPU-hours.", "Its runs, timed or not, include those on the perfect crystal, but not any shared ones behind its element's energy."]}}